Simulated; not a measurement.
{"formula": "K2AgYCl6", "space_group": "P2_1/c", "property": "effective masses", "method": {"name": "r²SCAN+rVV10 without spin–orbit coupling or phonons, as the bare bands' conductivity masses, averaged over each edge's carriers at 300 K", "program": "The DFT code and BoltzTraP2 26.3.1", "known_error": "In our tests against HSE06 with spin–orbit coupling, r²SCAN's mean masses were 8% off for the electrons of 12 semiconductors and 13% off for the holes of nine, which were mostly too light."}, "notes": ["A carrier's mass is the harmonic mean over directions.", "The distance to the next band is the least at one k-point, among the states within 0.1 eV of the edge.", "Spin–orbit coupling splits a degenerate valence top, and can make the holes' density-of-states mass lighter.", "Coordinates of k are in the reciprocal axes of the conventional cell.", "The remaining notes are on the crystal's structure and ground state.", "r²SCAN+rVV10 puts Cu's and Ag's filled d levels too high, so such a compound's gap is typically 1 to 2 eV too narrow, and can close."], "values": {"electron_mass_mₑ": 0.99, "electron_masses_by_direction_mₑ": {"at 11° from the normal to the ab plane": 0.92, "along b": 1.0, "at 11° from a": 1.1}, "electron_density_of_states_mass_mₑ": 1.7, "effective_density_of_conduction_states_at_300_K_per_cm3": 5.5e+19, "conduction_bottom_at": "zone-boundary point k = (0.5, 0.5, −0.5)", "distance_to_the_next_conduction_band_eV": 0.0, "hole_mass_mₑ": 2.7, "hole_masses_by_direction_mₑ": {"normal to the ab plane": 1.3, "along b": 5.6, "along a": 6.2}, "hole_density_of_states_mass_mₑ": 7.3, "effective_density_of_valence_states_at_300_K_per_cm3": 5e+20, "valence_top_at": "zone-boundary point k = (0, 0.5, 0.5)", "distance_to_the_next_valence_band_eV": 0.0}, "structure": {"cell": {"a": 7.039, "b": 7.545, "c": 12.23, "beta": 123.69}, "sites": [["K", "4e", 0.2179, 0.0816, 0.7485], ["Ag", "2a", 0, 0, 0], ["Y", "2d", 0.5, 0, 0.5], ["Cl", "4e", 0.1438, 0.187, 0.45], ["Cl", "4e", 0.2677, 0.703, 0.4492], ["Cl", "4e", 0.357, 0.0255, 0.2515]], "relaxed_in": "r²SCAN+rVV10", "starting_structure": "a calculated one from the Alexandria database"}, "ground_state": {"method": "r²SCAN+rVV10", "program": "dft", "energy_above_hull_meV_per_atom": 23, "magnetic_order": "none"}, "notes_on_the_results": {"notes": ["Two bands meet at the conduction bottom, to within 5 meV.", "Two bands meet at the valence top, to within 5 meV."]}, "run_times": {"this_property": ["r²SCAN+rVV10 single point with band energies, 5 runs (20 atoms, 24 k-points): from 10 s (bands at 33 k-points) to 36 s (bands at 257 k-points) on 16 vCPUs, summing to 2.4 min.", "BoltzTraP2, band interpolation and Boltzmann transport (20 atoms, 8 bands, 483 irreducible k-points): 3 s on 4 vCPUs (AMD EPYC).", "Together these used 38 vCPU-minutes."]}}